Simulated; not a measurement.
{"formula": "Ge7Si25", "space_group": "P1", "property": "self-trapping of a carrier as a small polaron", "of": {"carrier": "electron"}, "method": {"name": "r²SCAN supercell at one k-point, searched from several distortions in PBEsol, with the carrier's self-interaction avoided by taking its energy from an orbital of the distorted, neutral cell and its forces from a run with a twentieth of it", "program": "VASP 6.6.1, with our DFT code for the permittivities", "known_error": "In 34 cases in oxides and halides, of which only three were free holes, it agreed with measurement on whether a carrier traps itself."}, "notes": ["A starting distortion around a single atom was calculated for Si, and for no other element.", "Only a few of the crystal's bonds and sites were distorted, so a trap elsewhere isn't ruled out."], "values": {"trapping_energy_eV": 0.0}, "structure": {"cell": {"a": 6.721, "b": 6.722, "c": 15.523, "alpha": 90, "beta": 90, "gamma": 70.53}, "sites": [["Ge", "1a", 0, 0, 0], ["Ge", "1a", 0.0003, 0.5004, 0.1248], ["Ge", "1a", 0.3725, 0.873, 0.7513], ["Ge", "1a", 0.3789, 0.8723, 0.2521], ["Ge", "1a", 0.8712, 0.3775, 0.2544], ["Ge", "1a", 0.8729, 0.3722, 0.751], ["Ge", "1a", 0.9951, 0.9949, 0.2534], ["Si", "1a", -0.0001, 0.4999, 0.3804], ["Si", "1a", -0.0005, 0.4994, 0.625], ["Si", "1a", -0.0003, 0.4998, 0.8767], ["Si", "1a", 0.3733, 0.3736, 0.3782], ["Si", "1a", 0.373, 0.3732, 0.6259], ["Si", "1a", 0.3732, 0.3735, 0.8771], ["Si", "1a", 0.3729, 0.8734, 0.5022], ["Si", "1a", 0.3786, 0.8727, 0.0012], ["Si", "1a", 0.3792, 0.3729, 0.1258], ["Si", "1a", 0.4953, 0.4953, 0.2525], ["Si", "1a", 0.4949, 0.4948, 0.7514], ["Si", "1a", 0.5003, 0.0002, 0.1249], ["Si", "1a", 0.4998, -0.0002, 0.3795], ["Si", "1a", 0.4995, -0.0004, 0.625], ["Si", "1a", 0.4999, -0.0003, 0.8775], ["Si", "1a", 0.5, 0.4998, 0.0009], ["Si", "1a", 0.4995, 0.4995, 0.5021], ["Si", "1a", 0.8705, 0.8768, 0.1257], ["Si", "1a", 0.8716, 0.3773, 0.9991], ["Si", "1a", 0.8722, 0.8719, 0.3808], ["Si", "1a", 0.8722, 0.8718, 0.8747], ["Si", "1a", 0.8733, 0.3726, 0.5026], ["Si", "1a", 0.8728, 0.8726, 0.6259], ["Si", "1a", 0.9948, 0.9947, 0.7506], ["Si", "1a", 0.9995, 0.9994, 0.503]], "relaxed_in": "r²SCAN", "starting_structure": "a calculated one from the Open Quantum Materials Database"}, "ground_state": {"method": "r²SCAN", "program": "our DFT code", "energy_above_hull_meV_per_atom": 6, "magnetic_order": "none"}, "notes_on_the_results": {"notes": ["The supercell has 96 atoms, and its images lie 11.0 Å apart. In that cell, at one mean-value k-point, away from Γ, VASP relaxed two starting distortions with PBEsol, in which none bound the electron, and then the likeliest of them with r²SCAN. In r²SCAN, at that k-point, the undistorted cell's lowest empty orbital is 63% on Si and 37% on Ge, counting only what lies within spheres about the atoms, which would miss much of it if it is s-like.", "No self-trapped electron was found. From the likeliest starting structure it spread too far to count as localised in both functionals, even when the forces that it exerts on the atoms were artificially increased. So the trapping energy is given as 0. A large polaron, wider than the cell, isn't ruled out.", "The remaining notes are on the crystal's structure and ground state.", "At its size, the gap in r²SCAN is typically 20 to 40% too narrow, by our tests, and can be under half the real one."]}, "run_times": {"this_property": ["Our DFT code, r²SCAN single point (32 atoms, 18 k-points): 12 s on 16 vCPUs (AMD EPYC).", "Our DFT code, r²SCAN DFPT Γ-point phonons, permittivity and Born charges with their ground state (32 atoms, 32 k-points, 147-point k-mesh for the density and further k-points of its own for the field's response): 22 min on 16 vCPUs (AMD EPYC)."]}}